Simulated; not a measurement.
{"formula": "LiGeSbO5", "space_group": "C2/c", "property": "spin–orbit splittings at the band edges", "method": {"name": "r²SCAN with spin–orbit coupling", "program": "dft", "known_error": "In our tests on 11 semiconductors with no atom heavier than tellurium, r²SCAN's split-off energies were typically 5% under the measured ones (in Carrier and Wei, arXiv:cond-mat/0403409), while its gaps are usually too narrow, and its spin splittings have had only one test against measurement (Sakano et al., arXiv:1205.3005)."}, "notes": ["The bands, and so the gap, were made self-consistent with spin–orbit coupling, with no atom moved.", "The crystal has an inversion, which with time reversal keeps every level twofold, so no band's spins are split.", "The remaining notes are on the crystal's structure and ground state.", "The gap in r²SCAN is typically 20 to 30% too narrow, by our tests."], "values": {"r²SCAN_gap_without_the_coupling_eV": 3.27, "r²SCAN_gap_with_the_coupling_eV": 3.27, "valence_top_at": "Γ", "conduction_bottom_at": "Γ", "valence_spin_splitting_meV": 0, "valence_spin_splitting_coefficient_α_eV_Å": 0, "conduction_spin_splitting_meV": 0, "conduction_spin_splitting_coefficient_α_eV_Å": 0}, "structure": {"cell": {"a": 6.359, "b": 8.893, "c": 7.223, "beta": 113.95}, "sites": [["Li", "4e", 0, 0.3089, 0.25], ["Ge", "4e", 0, 0.6926, 0.25], ["Sb", "4a", 0, 0, 0], ["O", "4e", 0, 0.0875, 0.25], ["O", "8f", 0.1389, 0.1929, 0.6347], ["O", "8f", 0.187, 0.4256, 0.9367]], "relaxed_in": "r²SCAN", "starting_structure": "a calculated one from the Alexandria database"}, "ground_state": {"method": "r²SCAN", "program": "dft", "energy_above_hull_meV_per_atom": 24, "magnetic_order": "none"}, "notes_on_the_results": {"notes": ["Without the coupling, neither edge is a threefold level that lies clear of the other bands, so no split-off energy is given."]}, "run_times": {"this_property": ["r²SCAN+SOC single point with band energies (16 atoms, 48 k-points, with a search for the band edges over many further k-points): 9 s on 16 vCPUs (AMD EPYC)."]}}